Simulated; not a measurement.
{"formula": "NaYCl4", "space_group": "P2/c", "property": "electric field gradients and quadrupole couplings", "method": {"name": "r²SCAN+rVV10", "program": "dft", "known_error": "In our tests on 74 crystals, 83 quadrupole couplings of various elements lay typically 10% from the measured ones, and within 25% four times in five, though small ones can be far off."}, "notes": ["The gradients are for atoms at rest. Vzz is the tensor's principal value of largest size. A coupling is the size of eQVzz/h, for the isotope's tabulated quadrupole moment Q (Stone, IAEA, INDC(NDS)-0833, 2021). A site's number counts its element's sites in the structure's order.", "The remaining notes are on the crystal's structure and ground state.", "The gap of a halide in r²SCAN+rVV10 is typically 25 to 35% too narrow, by our tests."], "caution": "Some of these results are doubtful; see the notes after them.", "values": {"sites": {"Na": {"Vzz_1e21_V_per_m2": -0.37, "asymmetry": 0.18, "isotope": "23Na", "quadrupole_coupling_size_MHz": 0.93, "highest_NQR_line_MHz": 0.468}, "Y": {"Vzz_1e21_V_per_m2": 2.44, "asymmetry": 0.88}, "Cl1": {"Vzz_1e21_V_per_m2": 4.11, "asymmetry": 0.58, "Vzz_axis": "towards a neighbouring Y", "isotope": "35Cl", "quadrupole_coupling_size_MHz": 8.12, "highest_NQR_line_MHz": 4.28}, "Cl2": {"Vzz_1e21_V_per_m2": -5.18, "asymmetry": 0.21, "Vzz_axis": "at 85° to its shortest bond (to Y)", "isotope": "35Cl", "quadrupole_coupling_size_MHz": 10.2, "highest_NQR_line_MHz": 5.16}}}, "structure": {"cell": {"a": 6.253, "b": 7.593, "c": 6.736, "beta": 91.2}, "sites": [["Na", "2e", 0, 0.145, 0.25], ["Y", "2f", 0.5, 0.6595, 0.25], ["Cl", "4g", 0.2457, 0.1182, 0.5871], ["Cl", "4g", 0.2678, 0.3959, 0.0716]], "relaxed_in": "r²SCAN+rVV10", "starting_structure": "a guess, made by putting other elements into another crystal's structure, and relaxing or resizing it with learned potentials"}, "ground_state": {"method": "r²SCAN+rVV10", "program": "dft", "energy_above_hull_meV_per_atom": 9, "magnetic_order": "none"}, "notes_on_the_results": {"notes": ["By Löwdin's projections, Cl1's p orbital along the axis of Vzz holds 1.80 electrons, and the two across it 1.89 each on average; Cl2's p orbital along the axis of Vzz holds 1.89 electrons, and the two across it 1.81 each on average. These counts move charge from anions to cations, so they compare only between sites with like neighbours, and to about 0.03 electron. In our tests an imbalance of under 0.2 electron followed the gradient poorly.", "Where the asymmetry is near 1, Vzz's sign and axis say little.", "The remaining notes are on the crystal's structure and ground state.", "The crystal lies 9 meV per atom above another structure of this formula, one from the Materials Project in space group P-1."]}, "run_times": {"this_property": ["r²SCAN+rVV10 single point with electric field gradients (12 atoms, 120 k-points): 11 s on 16 vCPUs (Intel Xeon).", "r²SCAN+rVV10 single point (12 atoms, 120 k-points): 14 s on 16 vCPUs (Intel Xeon).", "Together these used 6.7 vCPU-minutes."]}}